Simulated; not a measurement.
{"formula": "MgV4O8", "space_group": "Cm", "property": "refractive index and optical absorption", "method": {"name": "r²SCAN+U by independent particles, moved to HSE06's gap, without excitons, local fields, phonons or spin–orbit coupling", "program": "dft", "known_error": "We have no test on magnets, and in our tests on 54 other crystals with direct gaps over 1.2 eV, it missed the refractive index measured below the gap by 3% on average."}, "notes": ["HSE06 can hold up moments and open a false gap in a compound that is really a metal, as many with one d electron or a mixed valence are.", "The onsets share the error of HSE06's gap. In our tests on seven magnetic oxides of Ti or V, HSE06's gap was 0.9 to 2.2 eV wider than the measured one.", "Coordinates of k are in the reciprocal axes of the conventional cell.", "The remaining notes are on the crystal's structure and ground state.", "In our tests on oxides, the gap in r²SCAN with a U missed measured ones by 0.5 eV on average, and was about as often too wide as too narrow.", "r²SCAN+U can choose the wrong magnetic order, or give one to a crystal that really has none."], "caution": "Some of these results are doubtful; see the notes after them.", "values": {"refractive_index_at_long_wavelengths": 2.5, "electronic_permittivity": 6.26, "refractive_index_at_589_nm": 3.32, "refractive_index_at_589_nm_by_polarisation": {"along c": 2.85, "along b": 3.27, "perpendicular to the bc plane": 3.79}, "birefringence_at_long_wavelengths": 0.246, "birefringence_at_589_nm": 0.943, "abbe_number": null, "onset_of_direct_absorption_at_1_per_μm_eV": 1.68, "onset_above_band_gap_eV": 0.48, "onset_of_direct_absorption_at_10_per_μm_eV": 1.9, "direct_absorption_at_589_nm_per_μm": 19, "efficiency_of_an_ideal_solar_cell_0.5_μm_thick_by_direct_absorption_percent": 19.0}, "structure": {"cell": {"a": 14.23, "b": 2.949, "c": 9.357, "beta": 130.43}, "sites": [["Mg", "2a", 0, 0, 0], ["V", "2a", 0.0177, 0, 0.7065], ["V", "2a", 0.2921, 0, 0.6287], ["V", "2a", 0.5063, 0, 0.3622], ["V", "2a", 0.8086, 0, -0.0023], ["O", "2a", 0.1303, 0, 0.4539], ["O", "2a", 0.2013, 0, 0.9057], ["O", "2a", 0.4544, 0, 0.1013], ["O", "2a", 0.5038, 0, 0.8539], ["O", "2a", 0.5191, 0, 0.5754], ["O", "2a", 0.8118, 0, 0.7911], ["O", "2a", 0.8348, 0, 0.5507], ["O", "2a", 0.8807, 0, 0.2384]], "relaxed_in": "r²SCAN+U (U = 1 eV on V)", "starting_structure": "a calculated one from the Materials Project"}, "ground_state": {"method": "r²SCAN+U", "program": "dft", "energy_above_hull_meV_per_atom": 95, "magnetic_order": "ferromagnetic"}, "notes_on_the_results": {"notes": ["Every transition is moved up by 1.22 eV, which makes the least direct gap 1.64 eV, as in HSE06. The band gap in HSE06 is 1.20 eV, and without phonons nothing is absorbed between the two.", "The transition across r²SCAN+U's least direct gap, at the zone-boundary point k = (0, 0, 0.5), is weak: its Kane energy 2|p|²/m is 0.01 eV, as a mean over polarisations. No transition at that point up to 3.0 eV higher has a mean Kane energy of 1 eV.", "Some polarisation reaches 1 per μm at 1.65 eV, and at 1.82 eV all of them do, a spread of 0.17 eV.", "Up to 9 eV, the mean ε₂, smoothed, has peaks of 7.5 at 2.3 eV and 4.5 at 6.1 eV.", "Light of 589 nm lies above the direct gap, so the index there is the real part of a complex one, which we haven't tested and which can change fast with the wavelength. The mean index doesn't rise from 656 nm to 486, where it is 3.25 and 2.40, so it has no Abbe number.", "Sunlight (AM1.5G) offers 40.0 mA/cm² above the band gap of 1.20 eV, of which a film 500 nm thick on a mirror, with no reflection at its front, absorbs 23.2. With only the radiative loss of a perfect absorber with that gap, a film's efficiency would be 19.0%. That counts only direct absorption. With so indirect a gap a real film also absorbs with a phonon's help, as silicon does, and could be far more efficient. That is as uncertain as the absorption near the edge.", "The shift exceeds the gap that it corrects, so the strength of the absorption near the edge is uncertain. Where that absorption is strong, the index is uncertain too, even at long wavelengths. In a magnet one shift for all transitions is crude, and those within an ion's own shell, which colour many such crystals, are missing.", "The remaining notes are on the crystal's structure and ground state.", "Another structure of this formula, one from the Materials Project in space group C2/m, lies 28 meV per atom below the crystal."]}, "run_times": {"this_property": ["HSE06 single point with band energies (13 atoms, 48 k-points, bands at 6 k-points, spin-polarised): 29 min on 16 vCPUs (AMD EPYC).", "r²SCAN+U single point with independent-particle optics, 2 runs (13 atoms, 1,296 k-points, spin-polarised): 3.3 min (1 k-point for the optics, 36 empty bands) and 19 min (55 empty bands) on 16 vCPUs.", "Together these used 14 vCPU-hours."]}}